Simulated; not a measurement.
{"formula": "LaAgAu", "space_group": "Pmma", "property": "orbital make-up of the electronic states", "method": {"name": "r²SCAN, with Löwdin's projections of the states", "program": "our DFT code", "known_error": "In our tests on 61 crystals, our DFT code and VASP agreed within 0.05 eV on a centre and 1 point on a share nine times in ten, but another choice of orbitals often changes a share by 10 to 60% of itself, and typically moves a centre by 0.1 eV, or by 0.3 for an early metal's d and 0.7 for a metal's p."}, "notes": ["Our DFT code projects the states on free atoms' orbitals, made orthogonal by Löwdin's method, and our own script averages over energy, so counts and shares are approximate.", "A shell's centre is the mean energy of the middle 80% of its filled states, over all its element's atoms, and its marks are the means around their 10% and 90% points. Its count includes its share of the bonds, so a formally empty shell has one too.", "Energies are from the Fermi level, and states are counted down to −12 eV, or −17 for La 5d. A shell may have gaps between its marks, so its centre is a mean and needn't be a level. Weight in a distant band can pull a mark far out, and the centre too.", "Densities of states are of both spins, and are converged to about 5%, except beside narrow peaks and in dips. Those at the Fermi level are averaged over about 0.1 eV, so beside a steep edge they take in its tail.", "The rest of the states lies in shells that aren't named, such as most elements' outer s, or in no orbital, as between the atoms. Most metals' empty p shells aren't projected on, so their neighbours' counts and shares take in part of that weight.", "The d shell of La is wide enough to take in part of the neighbours' states, so its weight in the filled states and at the Fermi level can be too high.", "The f shell of La is empty in the free atom, so its count is mixed in from other states, and its weight in the filled states and at the Fermi level depends much on the projection.", "These states are calculated without spin–orbit coupling, which would split Au 5d."], "caution": "The crystal's structure or ground state is in some doubt; see the notes after the results.", "structure": {"cell": {"a": 4.743, "b": 3.726, "c": 8.347}, "sites": [["La", "2e", 0.25, 0, 0.2316], ["Ag", "2f", 0.25, 0.5, 0.579], ["Au", "2f", 0.25, 0.5, 0.9092]], "relaxed_in": "r²SCAN", "starting_structure": "a calculated one from the Open Quantum Materials Database"}, "values": {"filled_shells": {"La 5d": {"electrons_per_atom": 2.2, "centre_eV": -2.4, "lower_mark_eV": -5.8, "upper_mark_eV": -0.2}, "La 4f": {"electrons_per_atom": 0.2, "centre_eV": -2.11, "lower_mark_eV": -5.5, "upper_mark_eV": -0.1}, "Ag 4d": {"electrons_per_atom": 9.8, "centre_eV": -4.9, "lower_mark_eV": -5.8, "upper_mark_eV": -3.9}, "Au 5d": {"electrons_per_atom": 9.6, "centre_eV": -4.83, "lower_mark_eV": -6.0, "upper_mark_eV": -3.6}}, "states_at_the_fermi_level_per_eV_per_atom": 0.76, "mean_states_per_eV_per_atom_in_ranges_from_the_fermi_level": {"−1.5 to 0 eV": 0.4, "−0.3 to 0 eV": 0.8, "0 to 0.3 eV": 0.7, "0 to 1.5 eV": 0.86}, "shares_at_the_fermi_level_percent": {"La 5d": 58, "La 4f": 7, "Au 5d": 3, "Ag 4d": 2, "the rest": 31}, "states_at_the_fermi_level_per_eV_per_atom_of_its_element": {"La 5d": 1.32, "La 4f": 0.16, "Ag 4d": 0.038, "Au 5d": 0.061}}, "ground_state": {"method": "r²SCAN", "program": "our DFT code", "energy_above_hull_meV_per_atom": 20, "magnetic_order": "none"}, "notes_on_the_results": {"notes": ["Within 1.5 eV of the Fermi level the density of states, per eV and atom and averaged over about 0.1 eV, is highest (1.32) at +1.15 eV. Within 1.5 eV of the Fermi level it is lowest (0.21) at −1.25 eV.", "The remaining notes are on the crystal's structure and ground state.", "The crystal lies 20 meV per atom above another structure of this formula, one from our own calculations in space group P-62m."]}, "run_times": {"this_property": ["Our DFT code, r²SCAN single point with density of states (6 atoms, 400 k-points, 2,016-point k-mesh for the density of states): 23 s on 16 vCPUs (AMD EPYC)."]}}